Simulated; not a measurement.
{"formula": "BaCuMnS3", "space_group": "Cmcm", "property": "orbital make-up of the electronic states", "method": {"name": "r²SCAN, with Löwdin's projections of the states", "program": "our DFT code", "known_error": "In our tests on 61 crystals, our DFT code and VASP agreed within 0.05 eV on a centre and 1 point on a share nine times in ten, but another choice of orbitals often changes a share by 10 to 60% of itself, and typically moves a centre by 0.1 eV, or by 0.3 for an early metal's d and 0.7 for a metal's p."}, "notes": ["Our DFT code projects the states on free atoms' orbitals, made orthogonal by Löwdin's method, and our own script averages over energy, so counts and shares are approximate.", "A shell's centre is the mean energy of the middle 80% of its filled states, over all its element's atoms, and its marks are the means around their 10% and 90% points. Its count includes its share of the bonds, so a formally empty shell has one too.", "Energies are from the Fermi level, and states are counted down to −12 eV, or −17 for Ba 5p and S 3p. A shell may have gaps between its marks, so its centre is a mean and needn't be a level. Weight in a distant band can pull a mark far out, and the centre too.", "Densities of states are of both spins, and are converged to about 5%, except beside narrow peaks and in dips. Those at the Fermi level are averaged over about 0.1 eV, so beside a steep edge they take in its tail.", "The rest of the states lies in shells that aren't named, such as most elements' outer s, or in no orbital, as between the atoms. Most metals' empty p shells aren't projected on, so their neighbours' counts and shares take in part of that weight.", "The empty d shell of Ba is projected on for the shares, and not for the counts.", "The d shell of Ba is wide enough to take in part of the neighbours' states, so its weight at the Fermi level can be too high.", "These states are calculated without spin–orbit coupling, which would split Ba 5p.", "The remaining notes are on the crystal's structure and ground state.", "Without a U, r²SCAN can turn an insulating sulfide or selenide with moments into a metal, as r²SCAN did GaV₄S₈ in our tests, though most such metals had no gap in HSE06 either.", "r²SCAN can give a metal moments that are too large, or that the real one lacks, and can choose the wrong order."], "values": {"filled_shells": {"Ba 5p": {"electrons_per_atom": 6.0, "centre_eV": -12.84, "lower_mark_eV": -13.9, "upper_mark_eV": -11.9}, "Cu 3d": {"electrons_per_atom": 9.6, "centre_eV": -2.32, "lower_mark_eV": -4.0, "upper_mark_eV": -0.7}, "Mn 3d": {"electrons_per_atom": 5.3, "centre_eV": -3.32, "lower_mark_eV": -4.6, "upper_mark_eV": -1.5}, "S 3p": {"electrons_per_atom": 5.1, "centre_eV": -3.08, "lower_mark_eV": -5.1, "upper_mark_eV": -0.7}}, "states_at_the_fermi_level_per_eV_per_atom": 0.46, "mean_states_per_eV_per_atom_in_ranges_from_the_fermi_level": {"−1.5 to 0 eV": 0.76, "−0.3 to 0 eV": 0.5, "0 to 0.3 eV": 0.41, "0 to 1.5 eV": 0.12}, "shares_at_the_fermi_level_percent": {"S 3p": 57, "Cu 3d": 21, "Mn 3d": 15, "Ba 5d": 4, "the rest": 4}, "states_at_the_fermi_level_per_eV_per_atom_of_its_element": {"Ba 5d": 0.099, "Cu 3d": 0.57, "Mn 3d": 0.4, "S 3p": 0.52}}, "structure": {"cell": {"a": 3.878, "b": 13.329, "c": 9.568}, "sites": [["Ba", "4c", 0, 0.2534, 0.25], ["Cu", "4c", 0, 0.535, 0.25], ["Mn", "4a", 0, 0, 0], ["S", "4c", 0, 0.9433, 0.25], ["S", "8f", 0, 0.3749, 0.5473]], "relaxed_in": "r²SCAN", "starting_structure": "a calculated one from the Open Quantum Materials Database"}, "ground_state": {"method": "r²SCAN", "program": "our DFT code", "energy_above_hull_meV_per_atom": 48, "magnetic_order": "ferromagnetic"}, "notes_on_the_results": {"notes": ["Within 1.5 eV of the Fermi level the density of states, per eV and atom and averaged over about 0.1 eV, is highest (1.21) at the lower end of that range. Unaveraged, it is under 0.002, as in a gap or a very light band, from about +0.48 to +1.23 eV."]}, "run_times": {"this_property": ["Our DFT code, r²SCAN single point with density of states, 2 runs (12 atoms, 400 k-points, 2,268-point k-mesh for the density of states, spin-polarised): 2.0 to 2.1 min each on 16 vCPUs (AMD EPYC).", "Of these, the runs added for the analysis of the shells (methods run: r²SCAN) used 33 vCPU-minutes.", "Of these, the runs added for the analysis of the Fermi level (methods run: r²SCAN) used 34 vCPU-minutes.", "A calculation may also rest on runs that weren't added for it."]}}